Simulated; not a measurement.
{"material": "amorphous SiO₂/largely crystalline HfO₂ with an oxide layer of Gd", "family": "dipole layers between amorphous silica and largely crystalline hafnia", "design": {"dopant": "Gd", "codopant": null, "share": 50}, "added_cations_1e14_per_cm2": {"Gd": 7.26}, "method": "Learned potentials made this structure. NEP89 quenched the two films, and PET-MAD relaxed them, and then, with every mass set to 25 u, melted the middle of the stack at 5000 K, held it at 3200 K for 4.5 ps, cooled it to 1400 K in 9 ps and then to 100 K, and relaxed it. r²SCAN in VASP at 420 eV (PAW, Γ point, dipole correction) then relaxed it for up to 12 steps, towards 0.12 eV/Å. Atoms tagged 0 stayed where the potentials put them, and those tagged 2 moved as one body. A threshold shift is the vacuum step of a blank, which is the same stack with a layer of HfO₂, less this stack's. The learned potential is poor for open 4f shells, so it melted Y in place of Gd, and only the DFT relaxation tells the two apart. There Gd is trivalent, with its 4f electrons held in the core, so their levels are left out of the gap. Our DFT code has no PAW file of Eu, Gd or Yb with 4f in the core, so VASP calculated these cells. The undoped ones are our DFT code's.", "check_against_measurements": "This method missed its check: for six elements, differences between mean shifts were 0.32 V off, where 0.25 was allowed and predicting no change gives 0.44. That supports a large change's direction, and not its size. The other quantities are unchecked. Measured with Gd alone, in other stacks: about −0.35 V from a cap of unknown dose, though +0.11 V without the gate's silicon overlayer (Caraveo-Frescas et al., Applied Physics Letters, 2012).", "limits": "There is no silicon channel, gate metal or fixed charge, and the layer was put at the interface by hand. The potentials have no explicit long-range electrostatics. PET-MAD's energies favour large dipoles more than r²SCAN's do, so it probably exaggerates differences between layers. The slab's free faces can set its gap. The melt's height is fixed by an assumed volume for each oxide, which the added thickness mostly repeats.", "note": "This is one small glass. Its step scatters from glass to glass by 0.6 to 1.2 V, depending on the layer, so only the mean of many is a prediction. A state's shares are of its weight inside VASP's PAW spheres, and another division would give other shares.", "zero_of_the_shifts": "The blank only adds HfO₂ to HfO₂, which should shift nothing, yet its vacuum step lies 0.26 ± 0.05 V from that of the stack with no layer, for an unknown cause. So the zero of these shifts is unsure by about that much, and those from the blank were mostly more negative than the measured ones.", "threshold_shift_of_all_cells_V": {"mean": -0.396, "standard_error": 0.07, "cells": 127, "mean_from_the_stack_with_no_layer": -0.132}, "r2SCAN": {"vacuum_step_hafnia_less_silica_eV": -1.252, "slab_gap_eV": 4.34, "highest_filled_state_shares": {"O": 0.89, "Si": 0.0, "Hf": 0.05, "Gd": 0.06}, "lowest_empty_state_shares": {"O": 0.14, "Si": 0.0, "Hf": 0.86, "Gd": 0.0}, "threshold_shift_V": -0.209, "largest_force_left_eV_per_angstrom": 1.671, "dopants": {"Gd": {"effective_coordination_number": 5.22, "oxygen_bond_angstrom": 2.287, "share_of_its_oxygens_on_Si": 0.45, "share_of_its_oxygens_on_Hf": 0.52}}, "Si_O_Si_bridges": 40, "oxygens_on_one_Si": 16, "O_O_bonds": 0}, "structure_from_the_learned_potentials": {"cell_angstrom": [10.5, 10.5, 29.0], "elements": "O Si O O O O O O O O O O O Si Si Si O O Si Si O O O O Si Si O Si Si O Si O Si O O O O Si O Si Si O O O Si O O O O O Si O O O O O O O Si O Si O Si O O Si Si Si Si O O O Hf O O Hf Hf O O O O O O O O O O O O Hf O O O Hf O Hf O O O O O O Hf O Hf O O Hf Hf Hf O O Hf O O O Hf Hf O O O O Hf O Hf Hf O Hf O Hf O Hf O O Hf Hf O O O Hf O O O Hf Gd O O Gd O Gd O O O O O O Gd Gd O O Gd Gd O Gd", "tags": "01100111000100001100110111110001100100111000001010010110000111100011001111121122222111212221111211212221112211212222112211212122112221122211121211111111111111111111", "positions_angstrom": [[9.02, 7.674, 5.999], [5.616, 9.212, 14.198], [5.444, 3.903, 11.786], [6.569, 7.898, 8.609], [5.704, 0.952, 7.651], [3.424, 5.097, 10.013], [6.728, 9.165, 15.442], [2.447, 1.61, 9.906], [7.184, 9.766, 6.062], [5.627, 4.313, 5.433], [6.888, 3.154, 7.318], [1.206, 3.457, 11.397], [9.786, 10.264, 5.959], [10.114, 6.482, 6.338], [3.222, 9.884, 6.28], [6.782, 3.162, 5.69], [7.938, 6.246, 13.513], [10.052, 4.911, 12.592], [4.653, 4.762, 6.699], [9.652, 3.538, 5.974], [5.744, 6.095, 10.36], [3.126, 7.539, 10.71], [3.261, 10.345, 7.832], [5.996, 2.689, 9.667], [4.967, 5.158, 16.628], [2.445, 6.397, 9.781], [1.832, 9.638, 9.88], [9.523, 6.098, 13.696], [9.175, 4.836, 8.596], [6.327, 1.685, 5.199], [5.993, 0.391, 6.127], [6.739, 9.998, 10.102], [2.809, 9.103, 11.042], [0.166, 2.249, 5.832], [3.303, 5.57, 6.274], [10.402, 7.432, 13.363], [5.41, 5.811, 7.665], [2.508, 6.942, 6.692], [4.246, 9.792, 11.094], [6.364, 2.634, 11.258], [7.756, 8.88, 9.396], [2.224, 7.022, 8.284], [3.272, 8.268, 6.199], [9.987, 6.098, 7.93], [8.67, 9.215, 6.49], [1.891, 0.118, 5.658], [8.769, 8.542, 10.613], [4.352, 3.371, 7.536], [5.711, 1.267, 11.812], [10.084, 5.055, 5.527], [0.534, 0.724, 6.362], [9.718, 4.35, 10.015], [1.067, 7.062, 5.98], [0.373, 1.048, 11.652], [6.299, 6.042, 16.234], [8.748, 9.251, 8.111], [8.274, 3.358, 5.118], [9.363, 3.619, 7.557], [5.638, 2.512, 8.124], [7.864, 2.701, 11.819], [5.787, 10.213, 11.397], [4.128, 5.816, 12.521], [0.277, 4.738, 11.145], [4.597, 10.316, 5.559], [0.81, 0.624, 7.991], [6.348, 6.304, 8.865], [1.768, 1.908, 11.393], [4.644, 5.19, 11.131], [2.168, 0.381, 8.881], [7.698, 5.417, 8.86], [6.308, 9.4, 12.719], [1.086, 6.045, 10.624], [1.024, 4.871, 16.052], [0.125, 0.829, 20.067], [7.19, 8.909, 20.213], [1.929, 0.777, 23.449], [1.909, 10.137, 19.751], [0.01, 8.844, 20.147], [3.678, 7.176, 23.881], [3.678, 9.983, 23.822], [7.177, 9.985, 23.829], [7.18, 1.926, 23.88], [3.678, 4.734, 23.827], [4.856, 9.225, 17.844], [7.126, 4.075, 20.018], [3.669, 3.593, 20.116], [8.918, 4.78, 21.873], [1.331, 3.079, 15.222], [8.927, 7.502, 22.066], [8.927, 0.78, 23.452], [5.427, 10.028, 21.868], [1.838, 0.997, 18.186], [1.903, 8.563, 18.382], [5.579, 10.26, 19.72], [7.173, 10.028, 17.975], [1.928, 6.028, 23.454], [9.844, 5.423, 15.153], [4.756, 7.825, 14.143], [8.917, 10.029, 21.868], [3.909, 1.67, 16.487], [7.176, 4.736, 23.835], [5.427, 4.78, 21.872], [5.429, 0.779, 23.453], [7.355, 1.093, 20.062], [5.243, 5.024, 19.789], [3.792, 8.84, 20.233], [3.678, 1.924, 23.879], [0.179, 3.365, 22.354], [0.247, 2.212, 18.637], [1.805, 4.953, 19.668], [1.926, 4.776, 21.871], [7.073, 1.494, 16.136], [3.68, 8.614, 22.351], [1.929, 2.25, 22.062], [5.428, 7.501, 22.068], [1.926, 10.025, 21.866], [0.026, 7.54, 18.572], [9.052, 4.926, 19.755], [0.176, 9.984, 23.819], [0.179, 7.176, 23.879], [5.422, 1.389, 18.408], [9.252, 3.669, 18.184], [0.179, 8.613, 22.35], [1.866, 3.559, 18.1], [7.178, 3.37, 22.356], [8.755, 10.246, 19.652], [7.18, 7.178, 23.882], [3.679, 3.365, 22.353], [0.234, 3.56, 20.237], [5.497, 0.325, 16.555], [0.18, 1.925, 23.878], [8.927, 6.03, 23.457], [5.431, 2.252, 22.068], [3.406, 6.126, 19.854], [3.74, 7.638, 18.503], [5.429, 6.029, 23.458], [8.928, 2.253, 22.066], [0.177, 4.734, 23.825], [5.203, 4.091, 17.89], [3.514, 2.196, 18.448], [3.622, 0.799, 19.932], [1.928, 7.499, 22.064], [9.263, 1.056, 17.886], [7.178, 8.619, 22.354], [8.636, 10.4, 16.052], [9.347, 0.293, 13.886], [1.1, 5.971, 17.819], [7.37, 2.41, 18.203], [0.215, 6.126, 20.152], [10.087, 9.329, 12.22], [3.807, 6.203, 17.051], [4.716, 10.481, 14.658], [5.698, 6.757, 18.978], [8.652, 6.512, 18.656], [9.356, 8.706, 17.403], [2.099, 5.865, 14.856], [3.307, 2.532, 14.593], [7.132, 7.77, 17.647], [2.769, 1.817, 12.62], [4.664, 4.342, 15.228], [2.661, 7.188, 13.409], [9.601, 2.238, 12.981], [1.931, 9.072, 12.395], [5.93, 5.884, 14.009]]}, "structure_after_r2SCAN": {"cell_angstrom": [10.5, 10.5, 29.0], "elements": "O Si O O O O O O O O O O O Si Si Si O O Si Si O O O O Si Si O Si Si O Si O Si O O O O Si O Si Si O O O Si O O O O O Si O O O O O O O Si O Si O Si O O Si Si Si Si O O O Hf O O Hf Hf O O O O O O O O O O O O Hf O O O Hf O Hf O O O O O O Hf O Hf O O Hf Hf Hf O O Hf O O O Hf Hf O O O O Hf O Hf Hf O Hf O Hf O Hf O O Hf Hf O O O Hf O O O Hf Gd O O Gd O Gd O O O O O O Gd Gd O O Gd Gd O Gd", "tags": "01100111000100001100110111110001100100111000001010010110000111100011001111121122222111212221111211212221112211212222112211212122112221122211121211111111111111111111", "positions_angstrom": [[9.02, 7.674, 5.999], [5.458, 8.976, 13.842], [5.42, 3.917, 11.753], [6.569, 7.898, 8.609], [5.704, 0.952, 7.651], [3.386, 4.999, 9.794], [6.574, 9.02, 15.046], [2.487, 1.666, 9.816], [7.184, 9.766, 6.062], [5.627, 4.313, 5.433], [6.888, 3.154, 7.318], [1.159, 3.46, 11.416], [9.786, 10.264, 5.959], [10.114, 6.482, 6.338], [3.222, 9.884, 6.28], [6.782, 3.162, 5.69], [7.897, 6.528, 13.094], [9.985, 4.995, 12.492], [4.653, 4.762, 6.699], [9.652, 3.538, 5.974], [5.682, 6.03, 10.342], [3.293, 7.528, 10.505], [3.261, 10.345, 7.832], [5.981, 2.711, 9.661], [4.706, 5.305, 16.032], [2.493, 6.372, 9.729], [1.804, 9.655, 9.916], [9.406, 6.241, 13.46], [9.175, 4.836, 8.596], [6.327, 1.685, 5.199], [5.993, 0.391, 6.127], [6.797, 10.077, 9.981], [2.894, 9.027, 10.97], [0.166, 2.249, 5.832], [3.303, 5.57, 6.274], [10.503, 7.417, 13.235], [5.41, 5.811, 7.665], [2.508, 6.942, 6.692], [4.233, 9.899, 10.848], [6.356, 2.654, 11.25], [7.756, 8.879, 9.368], [2.224, 7.022, 8.284], [3.272, 8.268, 6.199], [9.987, 6.098, 7.93], [8.67, 9.215, 6.49], [1.891, 0.118, 5.658], [8.75, 8.449, 10.559], [4.352, 3.371, 7.536], [5.76, 1.257, 11.774], [10.084, 5.055, 5.527], [0.534, 0.724, 6.362], [9.773, 4.348, 9.979], [1.067, 7.062, 5.98], [0.451, 1.033, 11.552], [6.184, 5.986, 15.766], [8.748, 9.251, 8.111], [8.274, 3.358, 5.118], [9.363, 3.619, 7.557], [5.638, 2.512, 8.124], [7.82, 2.842, 11.822], [5.769, 10.247, 11.22], [3.768, 5.617, 12.302], [0.29, 4.778, 11.121], [4.597, 10.316, 5.559], [0.81, 0.624, 7.991], [6.348, 6.304, 8.865], [1.805, 1.928, 11.294], [4.512, 5.082, 10.984], [2.168, 0.381, 8.881], [7.698, 5.417, 8.86], [6.201, 9.274, 12.431], [1.164, 6.052, 10.617], [0.306, 4.571, 15.819], [-0.24, 0.768, 19.415], [6.822, 8.886, 19.535], [1.552, 0.725, 22.779], [1.564, 10.087, 19.113], [-0.284, 8.8, 19.567], [3.301, 7.124, 23.21], [3.301, 9.931, 23.151], [6.8, 9.933, 23.159], [6.803, 1.874, 23.209], [3.302, 4.681, 23.156], [4.445, 9.303, 17.278], [6.793, 4.1, 19.297], [3.276, 3.574, 19.476], [8.542, 4.728, 21.203], [0.35, 2.808, 14.841], [8.55, 7.449, 21.395], [8.551, 0.727, 22.781], [5.05, 9.976, 21.198], [1.489, 0.969, 17.566], [1.513, 8.562, 17.702], [5.254, 10.33, 19.085], [6.718, 10.167, 17.4], [1.552, 5.976, 22.783], [9.406, 5.623, 14.968], [4.694, 7.558, 13.747], [8.541, 9.977, 21.197], [3.546, 1.773, 15.883], [6.8, 4.684, 23.164], [5.051, 4.728, 21.202], [5.053, 0.726, 22.783], [6.982, 1.092, 19.446], [4.858, 5.038, 19.155], [3.325, 8.804, 19.597], [3.301, 1.872, 23.209], [-0.198, 3.312, 21.683], [-0.102, 2.146, 18.004], [1.448, 4.92, 19.066], [1.549, 4.723, 21.201], [6.697, 1.473, 15.474], [3.304, 8.562, 21.68], [1.552, 2.197, 21.392], [5.052, 7.449, 21.398], [1.549, 9.972, 21.196], [-0.313, 7.512, 18.036], [8.718, 4.901, 19.086], [-0.201, 9.931, 23.149], [-0.198, 7.124, 23.209], [5.044, 1.486, 17.808], [9.093, 3.776, 17.398], [-0.198, 8.561, 21.679], [1.503, 3.53, 17.457], [6.802, 3.317, 21.686], [8.405, 10.218, 19.008], [6.803, 7.125, 23.212], [3.302, 3.313, 21.683], [-0.148, 3.504, 19.574], [5.102, 0.372, 15.959], [-0.197, 1.872, 23.208], [8.55, 5.978, 22.786], [5.054, 2.199, 21.397], [3.028, 6.091, 19.125], [3.355, 7.675, 17.866], [5.053, 5.977, 22.787], [8.552, 2.201, 21.395], [-0.2, 4.682, 23.154], [4.725, 4.211, 17.283], [3.147, 2.173, 17.856], [3.264, 0.769, 19.292], [1.552, 7.446, 21.394], [8.854, 1.131, 17.317], [6.801, 8.566, 21.683], [8.317, 10.392, 15.51], [9.252, 0.136, 13.514], [0.819, 5.96, 17.286], [7.008, 2.444, 17.55], [-0.146, 6.088, 19.563], [10.238, 9.315, 11.972], [3.597, 6.518, 16.201], [4.393, 10.105, 14.271], [5.283, 6.77, 18.385], [8.354, 6.492, 18.024], [8.968, 8.892, 17.188], [1.658, 5.18, 14.648], [2.771, 3.025, 14.265], [6.774, 7.838, 17.15], [2.802, 1.925, 12.522], [4.487, 4.45, 14.673], [2.506, 6.928, 13.559], [9.621, 2.199, 12.947], [2.09, 8.86, 12.352], [5.97, 5.762, 13.477]]}, "run_times": ["melt and quench of 2 cells with the learned potential PET-MAD, 64 runs (164 atoms): 2,354 to 4,982 s each on 4 vCPUs (AMD EPYC, Intel Xeon).", "r²SCAN relaxation in VASP, 128 runs (164 atoms): 1,077 to 14,718 s each on 16 vCPUs (AMD EPYC, Intel Xeon).", "HSE06 single point in VASP, 4 runs (164 atoms): 1,086 to 1,858 s each on 16 vCPUs (AMD EPYC)."]}